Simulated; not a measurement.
{"what": "The passage of one CO₂ molecule from the gas through monolayer 1H-MoS₂ with a hole of one ring (three Mo and three S columns).", "series": ["Gases through monolayer 1H-MoS₂ with a hole of one ring (three Mo and three S columns) (the gas changes)", "CO₂ through openings in monolayer 1H-MoS₂ (the opening changes)", "CO₂ through sheets with a hole of one ring (three metal and three chalcogen columns) (the sheet changes)"], "method": "Plane-wave PAW DFT in VASP 6.6.1, with Gaussian smearing of 0.01 eV, and a correction of the energy for the cell's dipole. Structures, and every value that names no other method, are from r²SCAN+rVV10 on Γ alone, at its own lattice constant. Structures, paths and vibrations are on quicker settings (450 eV, coarser grids and softer datasets), and the values under energies are single points at 500 eV. At each minimum and top the next lower total moment was tried too. So was the next higher, if the free guest and the empty sheet have that much, if moments were opposed, or if the gap for turning a spin was under 1.2 eV. Where a low-lying state had two or more unpaired electrons on separate atoms, one start with those opposed was tried as well. The values of HSE06+D3(BJ), rev-vdW-DF2, RPBE+D3(0) are single points at those structures, from r²SCAN+rVV10's lowest spin state and any of another total within 0.4 eV, and not their own minima or saddles. D3 is added by the library dftd3, with no three-body term. Each value under energies includes the change that r²SCAN+rVV10 gave on a shifted 2×2 k-mesh. The periodic cell is neutral, with one guest, and the sheet free-standing, with no substrate or field. Spin is collinear, with no spin–orbit coupling. Energies are static, with no zero-point or thermal terms, except where they say so.", "search": "The learned potential PET-MAD-S 1.6 proposed the structures. It relaxed the gas from 36 random places and turns within the sheet, each at a fixed height and within 3.9 Å of the defect's middle, and from ten above it. From 6 of the lowest of those in which the gas and the sheet stayed whole, it pulled the gas out to both sides, which gave 6 whole ways through. r²SCAN+rVV10 followed the lowest from end to end, by our own optimiser: each image was relaxed across the path, with a spring to its proposed place, and the saddles of any highest humps were then converged with no spring. A saddle's order was tested only in the gas's own vibrations. Minima were relaxed in r²SCAN+rVV10 with every atom free and the cell fixed. No way was tried on which the gas comes out in pieces or changes atoms with the sheet, and reactions weren't searched for, so a lower route or minimum may exist.", "lab_check": "This kind missed four of its five marks against measurements, in r²SCAN+rVV10, one of them only for want of two rates. The barriers out of bilayer silica's cage for Ar, Kr and Xe are 1% under, 11% over and 22% over those that we infer from release temperatures on Ru (Zhong et al., Adv. Funct. Mater. 29, 1806583), so their rise from Ar to Xe is 57% too steep. Ten wells on graphene are 19% deeper in all than values scaled from graphite's, and neon's twice as deep. Three wells' heights are within 4%. Of twelve measured limits on rates through perfect sheets, ten are met, and for two we have no rate. We found no measured barrier for a known vacancy, boundary or hole, so those are unchecked.", "known_errors": "The search can miss a lower path or minimum. Eight random cases were searched again, harder and from another seed: seven gave the same within 2 meV, and one a top 16% higher. In cells 1.8 times as large, three cases on graphene and h-BN had tops and wells within 7%. The other functionals are at the main one's lattice constant, so part of their spread is strain. In graphene and h-BN, RPBE gains about 0.8 eV for each Å by which the sheet's bonds lengthen in all, which can be most of a low barrier, and rev-vdW-DF2 a third of that. On the chalcogenides that turns the relaxations' noise into up to 0.01 eV, or all of helium's well. ", "definitions": "Energies count from the free, relaxed gas and the empty sheet, unless they say otherwise. The path runs from above the sheet to below it. A height is that of the gas's centre of mass over the sheet's middle plane, as that lies about the opening. A well is a minimum in which the gas is whole, and none of its atoms lies within 1.2 times their covalent radii's sum of one of the sheet's. A minimum that fails that test counts as bonded, but for a noble gas's. The energy that is simply called the well's is that of the lowest before the path's first hump, or where the faces are alike, of any deeper one after its last, whose mirror image would come first. One within the opening is any between the first and last humps, and can lie outside the sheet. The contacts are the shortest, and the tightest for the atoms' covalent radii, and needn't be whole shells. An element's widening is the mean move, away from the gas and within the sheet's plane, of its atom that is nearest to the gas and any up to 0.3 Å further. A tilt is the angle of the molecule's axis from the upward normal.", "empty_sheet": {"cell": "Mo24S48", "lattice_constant_A": 3.176, "faces_are_alike": true, "widest_straight_channel_radius_to_the_nuclei_A": 3.45, "cell_moment_muB": 0, "largest_opposed_moments_in_the_atoms'_spheres_muB": {"HSE06+D3(BJ)": [0.58, -0.56]}, "gap_between_the_cells_levels_at_Γ_eV": {"HSE06+D3(BJ)": 0.88}, "about": "This is the lowest form that was found from starts near the plain cut. One whose atoms have hopped to other sites could be lower.", "largest_move_as_the_opening_relaxed_A": 0.22}, "free_gas": {"bonds_A": ["C–O 1.168", "C–O 1.168"], "moment_muB": 0}, "outcome": "In r²SCAN+rVV10 the path's images show no hump of over 0.02 eV, so no saddle was climbed. The gas bonds to the opening on its way, so it may stay there, and block it or react further, instead of passing. The search met a minimum in which the gas has bonded to the sheet, 3.06 eV under the free gas in r²SCAN+rVV10, which includes any change in the sheet's own form.", "energies": {"bonded_minimum_over_the_free_gas_eV": {"r²SCAN+rVV10": -3.06, "HSE06+D3(BJ)": -3.35, "rev-vdW-DF2": -2.81, "RPBE+D3(0)": -2.19}}, "bonded_minimum": {"height_A": -0.02, "from_the_axis_A": 1.52, "tilt_degrees": 90, "own_bonds_A": ["C–O 1.369", "C–O 1.369"], "closest_contacts_A": ["O to Mo 1.97", "O to Mo 1.97", "C to S 1.89", "C to S 1.89"], "bader_charge_e": -1.05, "largest_move_of_a_sheet_atom_A": 0.19, "cell_moment_muB": 0, "gap_between_the_cells_levels_at_Γ_eV": {"r²SCAN+rVV10": 0.54, "HSE06+D3(BJ)": 0.88}}, "path": {"about": "In r²SCAN+rVV10 on the quicker settings and the coarser mesh, with the smearing's entropy. Here energies count from the first image, in which the gas is already near the sheet. The images include the saddles that were climbed. The others are only roughly relaxed, on springs, and can lie a few per cent over those. Of two humps that mirror each other only one was climbed. ", "images_height_A": [5.26, 4.76, 4.26, 3.76, 3.29, 2.85, 2.48, 2.17, 1.98, 1.74, 1.48, 1.2, 0.75, 0.34, -0.16, -0.59, -1.07, -1.36, -1.59, -1.8, -1.89, -2.18, -2.48, -2.83, -3.27, -3.76, -4.26, -4.76, -5.26], "images_eV": [0.0, -0.04, -0.09, -0.15, -0.28, -0.48, -0.6, -0.61, -0.94, -1.2, -1.57, -2.37, -2.75, -3.0, -3.13, -2.76, -2.55, -1.76, -1.29, -0.93, -0.68, -0.66, -0.6, -0.49, -0.29, -0.15, -0.09, -0.04, 0.0], "images_tilt_degrees": [31, 32, 33, 30, 22, 14, 8, 16, 22, 42, 64, 84, 89, 90, 90, 90, 87, 70, 49, 25, 25, 15, 7, 11, 20, 27, 28, 27, 24]}, "structures": {"about": "Cartesian positions in Å, from r²SCAN+rVV10, of the guest and then of 24 of the sheet's atoms about its way.", "cell": [[14.29, 8.25, 0.0], [-14.29, 8.25, 0.0], [0.0, 0.0, 17.0]], "empty": ["Mo 3.16 1.83 0.00", "S -3.15 3.60 1.56", "S -3.15 3.60 -1.55", "Mo -1.55 4.48 0.00", "S 0.00 3.46 1.52", "S 0.00 3.45 -1.51", "S -4.72 -4.55 1.55", "S -4.72 -4.55 -1.55", "Mo -3.10 -3.59 0.00", "S -1.55 -4.53 1.56", "S -1.55 -4.53 -1.56", "Mo 0.00 -3.66 0.00", "S 1.55 -4.53 1.55", "S 1.55 -4.53 -1.56", "S -6.30 -1.81 -1.55", "Mo 3.10 -3.58 0.00", "S 2.99 -1.72 1.51", "S 3.00 -1.72 -1.52", "Mo -4.66 -0.90 0.00", "S -2.99 -1.72 1.51", "S -2.99 -1.72 -1.51", "S -4.70 0.93 1.55", "S -4.70 0.93 -1.55", "Mo -3.16 1.83 0.00"], "bonded_minimum": ["C -1.79 -1.03 -0.02", "O -1.71 0.33 -0.03", "O -0.57 -1.64 -0.03", "Mo 3.22 1.86 0.00", "S -3.12 3.50 1.51", "S -3.12 3.51 -1.51", "Mo -1.50 4.49 0.00", "S 0.03 3.52 1.52", "S 0.03 3.52 -1.52", "S -4.75 -4.57 1.57", "S -4.75 -4.57 -1.58", "Mo -3.16 -3.71 -0.01", "S -1.59 -4.58 1.57", "S -1.59 -4.58 -1.58", "Mo -0.17 -3.57 -0.01", "S 1.47 -4.46 1.51", "S 1.47 -4.46 -1.51", "S -6.34 -1.83 -1.58", "Mo 3.13 -3.54 0.00", "S 3.06 -1.73 1.52", "S 3.06 -1.73 -1.52", "Mo -4.79 -0.88 -0.01", "S -2.90 -1.67 1.38", "S -2.91 -1.68 -1.40", "S -4.76 0.91 1.57", "S -4.77 0.92 -1.58", "Mo -3.18 1.64 -0.01"]}, "run_times": ["r²SCAN+rVV10 relaxations of the perfect sheet's unit in VASP, at eight lattice constants (3 atoms): 1,317 s on 8 vCPUs (AMD EPYC).", "starting structures, relaxed by the learned potential PET-MAD-S 1.6, 2 runs (72 atoms): 32 to 167 s each on 4 vCPUs (AMD EPYC, Intel Xeon).", "r²SCAN+rVV10 relaxation in VASP, with any trials of other spin states, 7 runs (72 to 75 atoms): 2,685 to 17,382 s each on 32 vCPUs (AMD EPYC, Intel Xeon).", "r²SCAN+rVV10 relaxation in VASP, with any trials of other spin states (3 atoms): 222 s on 8 vCPUs (AMD EPYC).", "a search for resting places and paths, by the learned potential PET-MAD-S 1.6 (75 atoms): 1,379 s on 8 vCPUs (AMD EPYC).", "r²SCAN+rVV10 relaxation of one image across its path, in VASP, 52 runs (75 atoms): 1,927 to 10,198 s each on 16 vCPUs (AMD EPYC, Intel Xeon).", "r²SCAN+rVV10 search for a saddle in VASP, which didn't settle (75 atoms): 8,478 s on 32 vCPUs (AMD EPYC).", "single points in VASP, with any trials of other spin states, by r²SCAN+rVV10, rev-vdW-DF2, RPBE+D3(0), 2 runs (72 to 75 atoms): 5,945 to 19,402 s each on 16 vCPUs (AMD EPYC, Intel Xeon).", "single points in VASP, with any trials of other spin states, by r²SCAN+rVV10, HSE06+D3(BJ), 2 runs (72 to 75 atoms): 5,747 to 17,677 s each on 32 vCPUs (AMD EPYC, Intel Xeon).", "the guest's vibrations by finite differences, in r²SCAN+rVV10, in VASP (3 atoms): 1,018 s on 8 vCPUs (AMD EPYC).", "single points in VASP, with any trials of other spin states, by r²SCAN+rVV10, rev-vdW-DF2, RPBE+D3(0) (3 atoms): 320 s on 8 vCPUs (Intel Xeon).", "single points in VASP, with any trials of other spin states, by r²SCAN+rVV10, HSE06+D3(BJ) (3 atoms): 240 s on 8 vCPUs (Intel Xeon).", "single points in VASP, with any trials of other spin states, by r²SCAN+rVV10 (3 atoms): 65 s on 8 vCPUs (Intel Xeon)."]}